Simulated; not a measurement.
{"material": "amorphous SiO₂/largely crystalline HfO₂ with an oxide layer of 50% Ga and 50% Ta", "family": "dipole layers between amorphous silica and largely crystalline hafnia", "design": {"dopant": "Ta", "codopant": "Ga", "share": 50}, "added_cations_1e14_per_cm2": {"Ga": 3.63, "Ta": 3.63}, "method": "Learned potentials made this structure. NEP89 quenched the two films, and PET-MAD relaxed them, and then, with every mass set to 25 u, melted the middle of the stack at 5000 K, held it at 3200 K for 4.5 ps, cooled it to 1400 K in 9 ps and then to 100 K, and relaxed it. r²SCAN at 500 eV (PAW, Γ point, dipole correction) then relaxed it for up to 12 steps, towards 0.12 eV/Å. Atoms tagged 0 stayed where the potentials put them, and those tagged 2 moved as one body. The undoped stacks' and crystalline oxides' values were calculated beforehand in the DFT code, with the same PAW files. A threshold shift is the vacuum step of a blank, which is the same stack with a layer of HfO₂, less this stack's.", "check_against_measurements": "This method missed its check: for six elements, differences between mean shifts were 0.32 V off, where 0.25 was allowed and predicting no change gives 0.44. That supports a large change's direction, and not its size. The other quantities are unchecked. No measured shift was compared for Ga.", "limits": "There is no silicon channel, gate metal or fixed charge, and the layer was put at the interface by hand. The potentials have no explicit long-range electrostatics. PET-MAD's energies favour large dipoles more than r²SCAN's do, so it probably exaggerates differences between layers. The slab's free faces can set its gap. The melt's height is fixed by an assumed volume for each oxide, which the added thickness mostly repeats.", "note": "This is one small glass. Its step scatters from glass to glass by 0.6 to 1.2 V, depending on the layer, so only the mean of many is a prediction. A state's shares are as the DFT code divides it among the atoms, and another division would give other shares.", "zero_of_the_shifts": "The blank only adds HfO₂ to HfO₂, which should shift nothing, yet its vacuum step lies 0.26 ± 0.05 V from that of the stack with no layer, for an unknown cause. So the zero of these shifts is unsure by about that much, and those from the blank were mostly more negative than the measured ones.", "threshold_shift_of_all_cells_V": {"mean": 0.022, "standard_error": 0.058, "cells": 127, "mean_from_the_stack_with_no_layer": 0.29}, "r2SCAN": {"vacuum_step_hafnia_less_silica_eV": -1.752, "slab_gap_eV": 3.595, "highest_filled_state_shares": {"Si": 0.0, "O": 0.95, "Hf": 0.04, "Ga": 0.0, "Ta": 0.0}, "lowest_empty_state_shares": {"Si": 0.01, "O": 0.37, "Hf": 0.09, "Ga": 0.02, "Ta": 0.51}, "threshold_shift_V": 0.379, "largest_force_left_eV_per_angstrom": 0.082, "dopants": {"Ga": {"effective_coordination_number": 4.1, "oxygen_bond_angstrom": 1.88, "share_of_its_oxygens_on_Si": 0.24, "share_of_its_oxygens_on_Hf": 0.71}, "Ta": {"effective_coordination_number": 5.06, "oxygen_bond_angstrom": 1.94, "share_of_its_oxygens_on_Si": 0.15, "share_of_its_oxygens_on_Hf": 0.75}}, "Si_O_Si_bridges": 43, "oxygens_on_one_Si": 10, "O_O_bonds": 0}, "structure_from_the_learned_potentials": {"cell_angstrom": [10.5, 10.5, 29.0], "elements": "Si Si Si O Si O Si O O O O Si Si Si Si O O Si O Si Si O O Si O Si O O Si O O Si O Si O Si Si O Si Si Si O O O O O O O O Si O O O O Si O O O O O O O O O O O O O O O O O O Hf Hf O O O O O O O O O Hf O O O O O O O O Hf O O O Hf O Hf O O Hf O Hf Hf Hf O O O Hf O O Hf Hf O O Hf O O Hf Hf O O O Hf Hf O O Hf Hf O Hf O O O O Hf Hf O O Hf O O O O Ga O O O O O O Ta O O O Ta O Ta Ga O Ga Ga O O O Ta", "tags": "101111000111011101011101101001101000010001110000010101001001000001010111211112112111222122212111221211221122222222112222112121111211212112121221111111111111111111111111", "positions_angstrom": [[3.176, 7.115, 11.32], [4.583, 10.281, 6.146], [5.728, 5.969, 11.021], [0.586, 2.187, 10.87], [1.815, 8.311, 12.81], [8.291, 3.964, 10.156], [7.96, 3.932, 8.532], [3.571, 0.845, 5.388], [2.392, 4.998, 7.65], [0.087, 6.774, 15.053], [5.98, 6.854, 9.694], [9.734, 9.035, 11.772], [2.43, 1.911, 5.905], [2.152, 1.799, 11.044], [4.643, 3.044, 10.49], [2.828, 0.863, 9.876], [4.439, 0.126, 7.749], [9.866, 3.546, 16.25], [9.932, 1.533, 7.404], [8.487, 5.224, 11.196], [9.675, 1.454, 11.267], [4.688, 6.882, 11.823], [4.771, 2.489, 8.927], [2.73, 0.461, 13.905], [5.162, 4.542, 10.555], [3.667, 1.329, 8.551], [3.051, 6.476, 9.837], [2.744, 3.464, 5.477], [8.448, 7.494, 6.703], [0.21, 8.249, 12.797], [2.336, 1.116, 12.5], [3.612, 7.319, 6.433], [2.295, 6.734, 12.689], [7.721, 10.218, 5.964], [0.664, 5.128, 5.784], [2.115, 6.365, 8.482], [6.062, 6.389, 8.172], [8.83, 2.111, 12.507], [2.249, 4.91, 6.025], [8.604, 1.15, 8.258], [9.87, 1.815, 5.801], [3.073, 3.135, 10.965], [10.14, 8.631, 10.267], [8.804, 6.446, 10.195], [9.361, 3.34, 5.463], [0.924, 1.578, 5.336], [7.606, 2.42, 8.073], [9.434, 7.773, 7.981], [8.337, 8.736, 5.662], [9.896, 7.296, 9.41], [4.711, 6.505, 7.311], [5.429, 2.015, 11.464], [7.852, 10.403, 7.577], [10.146, 0.067, 11.952], [9.651, 4.77, 6.207], [9.295, 4.494, 7.779], [0.67, 6.363, 9.163], [6.132, 10.405, 5.619], [3.072, 6.178, 5.377], [7.057, 5.638, 11.87], [4.128, 8.732, 5.847], [7.008, 7.414, 7.397], [8.808, 6.131, 5.872], [6.715, 4.896, 8.161], [2.352, 7.602, 7.443], [2.329, 9.375, 13.936], [8.712, 0.802, 5.221], [2.61, 8.671, 11.39], [2.51, 1.845, 7.532], [8.92, 1.062, 9.859], [8.224, 8.732, 12.24], [9.544, 5.112, 12.4], [8.654, 1.655, 23.706], [2.699, 6.797, 19.658], [0.808, 10.379, 19.514], [5.992, 3.948, 16.832], [3.894, 3.051, 18.052], [8.624, 3.406, 21.751], [9.241, 3.609, 17.713], [4.686, 1.711, 20.097], [0.969, 8.641, 23.779], [10.07, 10.307, 17.887], [6.77, 3.864, 19.198], [1.808, 5.031, 19.862], [4.778, 5.144, 22.235], [8.657, 8.648, 23.715], [8.621, 10.395, 21.759], [2.064, 1.346, 20.136], [5.898, 3.397, 21.939], [3.408, 1.648, 23.717], [8.627, 6.906, 21.75], [9.131, 9.343, 15.205], [0.654, 6.9, 21.95], [2.764, 3.321, 19.737], [6.849, 6.725, 19.114], [9.263, 7.423, 17.586], [3.409, 8.639, 23.706], [7.368, 6.897, 23.332], [6.989, 9.117, 16.493], [10.034, 5.152, 22.237], [4.372, 5.019, 20.05], [9.409, 5.222, 20.031], [7.362, 3.401, 23.332], [3.375, 6.877, 21.757], [8.767, 7.073, 19.571], [3.775, 10.465, 19.639], [10.034, 8.647, 22.248], [3.368, 10.4, 21.761], [3.369, 3.388, 21.752], [3.407, 5.135, 23.712], [10.034, 1.649, 22.244], [0.967, 1.65, 23.774], [0.964, 5.149, 23.769], [7.365, 10.399, 23.34], [5.731, 8.394, 18.194], [7.725, 9.136, 18.92], [0.646, 3.399, 21.953], [2.119, 10.395, 23.349], [6.218, 8.645, 23.763], [0.647, 10.396, 21.966], [8.629, 3.308, 19.553], [5.569, 5.301, 18.39], [6.213, 5.148, 23.761], [1.376, 6.87, 18.0], [8.654, 5.156, 23.702], [6.53, 5.018, 15.196], [5.89, 2.115, 18.016], [4.483, 8.929, 16.511], [5.594, 8.718, 14.359], [2.117, 6.891, 23.342], [7.569, 8.628, 14.089], [4.861, 8.788, 20.078], [4.777, 1.649, 22.241], [2.17, 8.915, 19.812], [6.215, 1.654, 23.764], [9.813, 1.41, 20.119], [5.972, 6.56, 16.658], [4.785, 8.643, 22.239], [8.215, 1.976, 14.418], [5.893, 10.398, 21.955], [6.957, 1.268, 16.371], [2.118, 3.395, 23.34], [5.9, 6.893, 21.941], [5.368, 10.499, 18.186], [2.942, 6.659, 15.632], [9.939, 8.759, 20.168], [9.398, 5.802, 14.063], [6.929, 0.384, 14.002], [9.816, 2.069, 15.602], [0.789, 4.355, 16.11], [2.473, 0.19, 17.938], [4.478, 1.423, 16.382], [7.452, 1.55, 19.251], [2.611, 1.769, 16.957], [7.797, 6.661, 14.448], [1.46, 2.72, 18.015], [2.082, 1.258, 15.172], [8.875, 9.142, 17.052], [8.792, 4.288, 15.149], [5.561, 10.415, 15.768], [4.68, 7.312, 15.35], [5.064, 5.777, 14.325], [5.652, 1.688, 13.185], [8.312, 0.102, 19.891], [4.379, 0.605, 14.04], [4.191, 6.928, 18.366], [6.538, 3.092, 14.103], [1.335, 6.19, 16.292]]}, "structure_after_r2SCAN": {"cell_angstrom": [10.5, 10.5, 29.0], "elements": "Si Si Si O Si O Si O O O O Si Si Si Si O O Si O Si Si O O Si O Si O O Si O O Si O Si O Si Si O Si Si Si O O O O O O O O Si O O O O Si O O O O O O O O O O O O O O O O O O Hf Hf O O O O O O O O O Hf O O O O O O O O Hf O O O Hf O Hf O O Hf O Hf Hf Hf O O O Hf O O Hf Hf O O Hf O O Hf Hf O O O Hf Hf O O Hf Hf O Hf O O O O Hf Hf O O Hf O O O O Ga O O O O O O Ta O O O Ta O Ta Ga O Ga Ga O O O Ta", "tags": "101111000111011101011101101001101000010001110000010101001001000001010111211112112111222122212111221211221122222222112222112121111211212112121221111111111111111111111111", "positions_angstrom": [[3.204, 7.103, 11.31], [4.583, 10.281, 6.146], [5.746, 5.941, 11.028], [0.587, 2.162, 10.858], [1.799, 8.247, 12.792], [8.291, 3.925, 10.141], [7.96, 3.932, 8.532], [3.571, 0.845, 5.388], [2.392, 4.998, 7.65], [0.255, 6.654, 14.923], [5.98, 6.832, 9.7], [9.776, 8.976, 11.698], [2.43, 1.911, 5.905], [2.153, 1.777, 11.012], [4.639, 3.023, 10.489], [2.824, 0.838, 9.854], [4.439, 0.126, 7.749], [10.035, 3.38, 16.018], [9.932, 1.533, 7.404], [8.514, 5.196, 11.141], [9.704, 1.374, 11.236], [4.712, 6.874, 11.821], [4.771, 2.489, 8.927], [2.766, 0.37, 13.814], [5.169, 4.516, 10.588], [3.667, 1.329, 8.551], [3.054, 6.473, 9.831], [2.744, 3.464, 5.477], [8.448, 7.494, 6.703], [0.196, 8.144, 12.739], [2.362, 1.045, 12.437], [3.612, 7.319, 6.433], [2.316, 6.684, 12.665], [7.721, 10.218, 5.964], [0.664, 5.128, 5.784], [2.115, 6.365, 8.482], [6.062, 6.389, 8.172], [8.817, 1.958, 12.462], [2.249, 4.91, 6.025], [8.604, 1.15, 8.258], [9.87, 1.815, 5.801], [3.067, 3.117, 10.953], [10.237, 8.576, 10.216], [8.788, 6.426, 10.142], [9.361, 3.34, 5.463], [0.924, 1.578, 5.336], [7.606, 2.42, 8.073], [9.434, 7.773, 7.981], [8.337, 8.736, 5.662], [9.912, 7.252, 9.38], [4.711, 6.505, 7.311], [5.412, 1.956, 11.425], [7.852, 10.403, 7.577], [10.23, -0.01, 11.897], [9.651, 4.77, 6.207], [9.295, 4.494, 7.779], [0.665, 6.298, 9.137], [6.132, 10.405, 5.619], [3.072, 6.178, 5.377], [7.098, 5.61, 11.849], [4.128, 8.732, 5.847], [7.008, 7.414, 7.397], [8.808, 6.131, 5.872], [6.715, 4.896, 8.161], [2.352, 7.602, 7.443], [2.266, 9.317, 13.934], [8.712, 0.802, 5.221], [2.619, 8.648, 11.401], [2.51, 1.845, 7.532], [8.934, 0.998, 9.842], [8.25, 8.673, 12.095], [9.637, 5.048, 12.271], [8.909, 1.483, 23.455], [2.872, 6.706, 19.453], [1.043, 10.304, 19.233], [6.318, 3.72, 16.634], [4.146, 3.066, 17.816], [8.878, 3.234, 21.5], [9.453, 3.469, 17.497], [4.962, 1.517, 19.791], [1.224, 8.469, 23.528], [10.21, 10.194, 17.669], [6.995, 3.624, 18.998], [2.046, 4.922, 19.748], [5.033, 4.971, 21.985], [8.912, 8.475, 23.464], [8.876, 10.222, 21.508], [2.346, 1.188, 19.915], [6.153, 3.224, 21.688], [3.663, 1.476, 23.467], [8.881, 6.733, 21.499], [9.2, 9.325, 14.961], [0.908, 6.727, 21.699], [3.011, 3.235, 19.534], [7.087, 6.486, 18.853], [9.452, 7.312, 17.3], [3.664, 8.466, 23.455], [7.622, 6.724, 23.081], [7.111, 8.864, 16.231], [10.289, 4.979, 21.986], [4.646, 4.778, 19.865], [9.64, 5.051, 19.775], [7.617, 3.229, 23.081], [3.629, 6.705, 21.507], [8.996, 6.883, 19.291], [3.996, 10.292, 19.378], [10.289, 8.474, 21.998], [3.623, 10.228, 21.51], [3.624, 3.215, 21.501], [3.662, 4.962, 23.461], [10.289, 1.477, 21.993], [1.222, 1.477, 23.523], [1.219, 4.977, 23.519], [7.62, 10.226, 23.089], [5.918, 8.118, 17.959], [7.896, 8.938, 18.647], [0.901, 3.227, 21.702], [2.373, 10.222, 23.098], [6.473, 8.472, 23.512], [0.902, 10.224, 21.715], [8.863, 3.116, 19.327], [5.76, 5.036, 18.169], [6.468, 4.975, 23.51], [1.511, 6.686, 17.858], [8.909, 4.983, 23.452], [6.713, 4.808, 14.982], [6.147, 1.911, 17.834], [4.584, 8.677, 16.351], [5.627, 8.486, 14.183], [2.372, 6.718, 23.092], [7.609, 8.463, 13.936], [5.066, 8.601, 19.83], [5.032, 1.476, 21.99], [2.377, 8.801, 19.546], [6.47, 1.482, 23.514], [10.079, 1.265, 19.884], [6.09, 6.333, 16.459], [5.04, 8.47, 21.988], [8.269, 1.69, 14.388], [6.148, 10.226, 21.704], [7.194, 0.98, 16.213], [2.373, 3.223, 23.089], [6.154, 6.721, 21.69], [5.559, 10.266, 17.876], [3.086, 6.4, 15.496], [10.121, 8.638, 19.905], [9.558, 5.7, 13.938], [6.92, 0.156, 13.871], [9.951, 1.885, 15.434], [0.982, 4.149, 15.87], [2.685, 0.135, 17.685], [4.693, 1.312, 16.216], [7.733, 1.315, 19.004], [2.842, 1.765, 16.775], [7.942, 6.523, 14.321], [1.692, 2.653, 17.898], [2.2, 1.269, 15.047], [9.015, 9.036, 16.808], [8.967, 4.156, 14.973], [5.629, 10.171, 15.634], [4.792, 7.046, 15.133], [5.191, 5.502, 14.137], [5.704, 1.506, 13.096], [8.608, -0.144, 19.627], [4.418, 0.395, 13.928], [4.379, 6.681, 18.203], [6.642, 2.868, 14.019], [1.469, 5.994, 16.146]]}, "run_times": ["melt and quench of 2 cells with the learned potential PET-MAD, 64 runs (168 atoms): 1,980 to 5,431 s each on 4 vCPUs (AMD EPYC, Intel Xeon).", "r²SCAN relaxation, 128 runs (168 atoms): 87 to 1,129 s each on 16 vCPUs (AMD EPYC, Intel Xeon).", "HSE06 single point, 4 runs (168 atoms): 411 to 964 s each on 16 vCPUs (AMD EPYC, Intel Xeon)."]}